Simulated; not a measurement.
{"formula": "C5H2Cl2N4", "space_group": "P2_12_12_1", "property": "refractive index and optical absorption", "method": {"name": "r²SCAN+rVV10 by independent particles, moved to HSE06's gap, without excitons, local fields, phonons or spin–orbit coupling", "program": "dft", "known_error": "In our tests on three crystals of molecules or rare-gas atoms the refractive index was 6 to 9% too high, partly because their relaxed cells are denser than the measured ones."}, "notes": ["Local fields, which are strong in a molecule or a molecular ion, would lower the index most along its bonds, and can halve the birefringence.", "The onsets rest on HSE06's gap, which is too narrow in such crystals, and leave out excitons, which lower a real edge and so take back much of that error, or reverse it. In our two tests, that gap lay 0.3 and 0.4 eV above the measured edge of absorption.", "Coordinates of k are in the reciprocal axes of the conventional cell.", "The remaining notes are on the crystal's structure and ground state.", "In a crystal of molecules, the gap in r²SCAN+rVV10 was typically 35 to 45% narrower than by G₀W₀ in our tests."], "values": {"refractive_index_at_long_wavelengths": 1.83, "electronic_permittivity": 3.33, "refractive_index_at_589_nm": 1.88, "refractive_index_at_589_nm_by_polarisation": {"along a": 1.9, "along b": 2.01, "along c": 1.72}, "birefringence_at_long_wavelengths": 0.27, "birefringence_at_589_nm": 0.29, "abbe_number": 21, "onset_of_direct_absorption_at_1_per_μm_eV": 4.33, "onset_above_band_gap_eV": 0.04, "onset_of_direct_absorption_at_10_per_μm_eV": 4.53, "direct_absorption_at_589_nm_per_μm": 0, "efficiency_of_an_ideal_solar_cell_0.5_μm_thick_by_direct_absorption_percent": 0.0}, "structure": {"cell": {"a": 5.491, "b": 9.544, "c": 13.006}, "sites": [["C", "4a", 0.0275, 0.0062, 0.0853], ["C", "4a", 0.017, 0.2722, 0.3921], ["C", "4a", 0.0428, 0.1832, 0.7628], ["C", "4a", 0.2137, 0.559, 0.8194], ["C", "4a", 0.2228, 0.2991, 0.3342], ["H", "4a", 0.0895, 0.886, 0.7734], ["H", "4a", 0.1932, 0.2176, 0.81], ["N", "4a", 0.0127, 0.551, 0.758], ["N", "4a", 0.1072, 0.8767, 0.0667], ["N", "4a", 0.109, 0.7769, 0.7809], ["N", "4a", 0.1607, 0.5477, 0.3596], ["Cl", "4a", 0.0872, 0.6041, 0.0911], ["Cl", "4a", 0.2002, 0.1398, 0.0311]], "relaxed_in": "r²SCAN+rVV10", "starting_structure": "a measured one from the Crystallography Open Database"}, "ground_state": {"method": "r²SCAN+rVV10", "program": "dft", "energy_above_hull_meV_per_atom": 179, "magnetic_order": "none"}, "notes_on_the_results": {"notes": ["Every transition is moved up by 0.78 eV, which makes the least direct gap 4.33 eV, as in HSE06. The band gap in HSE06 is 4.29 eV, and without phonons nothing is absorbed between the two.", "The transition across r²SCAN+rVV10's least direct gap, at the zone-boundary point k = (0.5, 0, 0), is weak: its Kane energy 2|p|²/m is 0.21 eV, as a mean over polarisations (0.01 along a, 0.34 along b and 0.28 along c). Several states lie at each end, and the Kane energy is summed over those at one end. The first transition at that point whose mean Kane energy is 1 eV or more lies 0.26 eV higher.", "Some polarisation reaches 1 per μm at 4.33 eV, and at 4.47 eV all of them do, a spread of 0.14 eV. By axis, it is first reached at 4.47 eV along a, 4.33 eV along b and 4.33 eV along c.", "Up to 11 eV, the mean ε₂, smoothed by 0.1 eV, has 5 peaks, of which the lowest in energy and the most prominent are 4.8 at 4.7 eV, 6.8 at 5.6 eV, 3.3 at 6.7 eV and 1.6 at 9.3 eV."]}, "run_times": {"this_property": ["HSE06 single point with band energies (52 atoms, 8 k-points, bands at 5 k-points): 75 s on 32 vCPUs (Intel Xeon).", "r²SCAN+rVV10 single point with independent-particle optics (52 atoms, 45 k-points, 261 bands, k·p interpolation between the k-points): 95 s on 16 vCPUs (Intel Xeon).", "r²SCAN+rVV10 single point with independent-particle optics (52 atoms, 45 k-points, 1 k-point for the optics, 87 empty bands): 63 s on 16 vCPUs (Intel Xeon).", "Together these used 82 vCPU-minutes."]}}